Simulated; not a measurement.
{"formula": "YMg2Pd2", "space_group": "I4/mmm", "property": "plasma frequency and Fermi velocity", "method": {"name": "r²SCAN", "program": "The DFT code and BoltzTraP2 26.3.1", "known_error": "In our tests on 28 metals, its plasma frequencies missed the measured ones by 13% in the median and were mostly too high, most of all in the magnets Fe and FeSn, at 1.7 and 2.6 times the measured."}, "notes": ["BoltzTraP2 interpolated the bands from 187 irreducible k-points. The sums over the Fermi surface are at 300 K, without spin–orbit coupling. The plasma frequency is Drude's, unscreened. All electrons are taken to have one mean free path λ, which isn't calculated. Correlations that make electrons heavier are left out."], "values": {"plasma_frequency_eV": 5.16, "rms_fermi_velocity_1e5_m_per_s": 6.8, "resistivity_times_mean_free_path_1e-16_ohm_m2": 13.2, "lowest_plasma_frequency_eV": 5.12, "highest_plasma_frequency_eV": 5.25, "resistivity_times_mean_free_path_along_best_axis_1e-16_ohm_m2": 12.9, "resistivity_times_mean_free_path_along_worst_axis_1e-16_ohm_m2": 13.9}, "structure": {"cell": {"a": 4.033, "c": 12.354}, "sites": [["Y", "2a", 0, 0, 0], ["Mg", "4d", 0, 0.5, 0.25], ["Pd", "4e", 0, 0, 0.3929]], "relaxed_in": "r²SCAN", "starting_structure": "a calculated one from the Alexandria database"}, "ground_state": {"method": "r²SCAN", "program": "dft", "energy_above_hull_meV_per_atom": 73, "magnetic_order": "none"}, "notes_on_the_results": {"notes": ["The plasma frequency is 5.12 eV in the ab plane and 5.25 along c, with a root mean square of 5.16. On their own k-mesh, these sums have 0.44 states per eV and atom at the Fermi level.", "The resistivity times λ is 12.9 × 10⁻¹⁶ Ω m² in the ab plane and 13.9 along c, with a harmonic mean of 13.2."]}, "run_times": {"this_property": ["r²SCAN single point with band energies, 3 runs (5 atoms, 512 k-points): from 7 s (bands at 87 k-points) to 17 s (bands at 320 k-points) on 4 vCPUs (AMD EPYC), summing to 37 s.", "BoltzTraP2, band interpolation and Boltzmann transport, 2 runs (5 atoms, 5 bands): 9 s (87 irreducible k-points) and 10 s (187 irreducible k-points) on 4 vCPUs (AMD EPYC).", "Together these used 3.7 vCPU-minutes."]}}